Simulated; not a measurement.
{"subject": "Segregation of Cl in place of Al to the Σ5 (210)[001] symmetric tilt boundary of NiAl (CsCl type)", "series": ["Guests in place of Al at the Σ5 (210)[001] symmetric tilt boundary of NiAl (CsCl type), in which the guest changes", "Cl in place of Al at the grain boundaries of NiAl (CsCl type), in which the boundary changes"], "method": "Plane-wave PAW r²SCAN, at a cutoff of 480 eV, with no spin–orbit coupling, zero-point energy or entropy. The periodic cell has 176 sites and one guest for every 0.73 nm² of the boundary, 8.6 Å from its images. Its size is fixed, and its second boundary, whose atoms are held, is 14.4 Å away. The learned potential PET-MAD proposed forms at the boundary from 42 starts. r²SCAN relaxed 6 of those forms, mostly the likeliest to be lowest. The perfect crystal, in a cell of 128 sites, was searched likewise. Throughout, the perfect crystal included, the guest replaces one Al atom. It may prefer another sort of site, which isn't compared here. A guest beside a vacancy wasn't tried, and a large one may lie lower there. Relaxations ran to 0.015 eV/Å, looser than the program's default, on 5 k-points with a Gaussian smearing of 0.25 eV. Each energy is a single point on 27 k-points, at a smearing of 0.15 eV, with a search for lower electronic states, extrapolated to no smearing. In those the program solves a few k-points and interpolates to the rest, which isn't its default, and the search's trials take a coarser mesh. The other cells' meshes are about as dense. The other methods are such single points on r²SCAN's lowest structures, scaled to their own volume of NiAl: PBEsol (390 eV, lengths × 0.9993) and RPBE (390 eV, lengths × 1.0186). Neighbours are an element's atoms up to 1.25 times as far as its nearest. A segregation energy is a form's energy less that of the guest's lowest form in the perfect crystal, so a negative one means that the boundary binds it. Whether the guest would dissolve or precipitate isn't tested.", "known_errors": "In our tests on 6 cases in conducting compounds, twice the area moved the lowest segregation energy by 0.03 eV on average (3% of the mean size, and at most 0.05 eV), and the change in the work of separation by 0.02 eV on average (2% of the mean size, and at most 0.03 eV). Harder searches on other potentials found a form over 0.05 eV lower, in the bulk or at the boundary, in 1 of 20 random cases, and on the faces in 1 of 20. The wider cells were of NiAl, RuAl and TiN, the searches were in those, ZrN and TaN, and neither had a silicide or an antisite.", "lab_check": "Too few measurements could be compared to pass or fail our segregation energies in conducting compounds. Against the only one, a loosely measured free energy in NiAl, r²SCAN bound the guest too strongly, by 438% of the measured size.", "clean_boundary": {"method": "r²SCAN", "crystal": "CsCl type", "sigma": 5, "disorientation_deg": 36.87, "energy_J_m2": 1.189, "excess_volume_A": 0.34, "work_of_separation_J_m2": 3.28, "roomiest_hole_radius_A": 1.98, "roomiest_hole_radius_in_the_bulk_A": 1.6, "repeat_in_coincidence_cells": 1, "found_by": "A search of 932 trials on interatomic potentials, ranked by the learned PET-MAD, varied the grains' slide, the boundary's number of atoms and its repeat, at the crystal's composition. r²SCAN relaxed the lowest candidates, and this is the lowest of those that ended soundly, or the simplest that ties with it."}, "in_the_perfect_crystal": [{"form": "in place of Al", "r²SCAN": {"site_without_the_guest": {"neighbours": "8 Ni at a mean 2.48 Å and 6 Al at a mean 2.86 Å", "Voronoi_volume_A3": 11.7}, "guest_off_that_site_A": 0.5, "guest_to_neighbours_A": {"Ni": [2.34, 2.34, 2.34, 2.34, 2.87, 2.88, 2.88, 2.88], "Al": [2.5, 2.96, 2.96, 2.96, 2.96]}, "guest_Voronoi_volume_A3": 12.8, "largest_move_of_the_host_A": 0.13, "guest_Bader_charge_e": -0.73}}], "at_the_boundary": [{"form": "in place of Al, 0.8 Å from the plane (the roomiest site)", "such_places_per_nm2": 5.45, "r²SCAN": {"site_without_the_guest": {"neighbours": "6 Ni at a mean 2.47 Å and 8 Al at a mean 3.08 Å", "Voronoi_volume_A3": 13.7}, "guest_off_that_site_A": 0.45, "guest_to_neighbours_A": {"Ni": [2.23, 2.26, 2.29, 2.29], "Al": [2.96, 2.97, 3.04, 3.23, 3.23, 3.29, 3.29, 3.36, 3.66]}, "guest_Voronoi_volume_A3": 14.5, "largest_move_of_the_host_A": 0.12, "guest_Bader_charge_e": -0.62, "segregation_energy_eV": -2.09}}, {"form": "in place of Al, 0.5 Å from the plane", "such_places_per_nm2": 5.45, "r²SCAN": {"site_without_the_guest": {"neighbours": "6 Ni at a mean 2.48 Å and 8 Al at a mean 2.97 Å", "Voronoi_volume_A3": 13.6}, "guest_off_that_site_A": 0.84, "guest_to_neighbours_A": {"Ni": [2.22, 2.22], "Al": [2.49, 2.49, 2.97, 3.09, 3.09]}, "guest_Voronoi_volume_A3": 14.8, "largest_move_of_the_host_A": 0.22, "guest_Bader_charge_e": -0.83, "segregation_energy_eV": -1.26}}, {"form": "in place of Al, 1.9 Å from the plane", "such_places_per_nm2": 5.45, "r²SCAN": {"site_without_the_guest": {"neighbours": "7 Ni at a mean 2.51 Å and 7 Al at a mean 2.95 Å", "Voronoi_volume_A3": 13.3}, "guest_off_that_site_A": 0.52, "guest_to_neighbours_A": {"Ni": [2.21, 2.28, 2.28], "Al": [2.85, 2.85, 2.97, 2.98, 3.07, 3.09, 3.47]}, "guest_Voronoi_volume_A3": 14.4, "largest_move_of_the_host_A": 0.15, "guest_Bader_charge_e": -0.67, "segregation_energy_eV": -1.13}}, {"form": "in place of Al, 2.1 Å from the plane", "such_places_per_nm2": 5.45, "r²SCAN": {"site_without_the_guest": {"neighbours": "8 Ni at a mean 2.46 Å and 7 Al at a mean 3.09 Å", "Voronoi_volume_A3": 11.9}, "guest_off_that_site_A": 0.49, "guest_to_neighbours_A": {"Ni": [2.19, 2.19, 2.3, 2.3], "Al": [2.98, 2.98, 3.02, 3.07, 3.22, 3.23, 3.31]}, "guest_Voronoi_volume_A3": 12.9, "largest_move_of_the_host_A": 0.12, "guest_Bader_charge_e": -0.59, "segregation_energy_eV": -0.79}}, {"form": "in place of Al, 3.4 Å from the plane (the tightest site)", "such_places_per_nm2": 5.45, "r²SCAN": {"site_without_the_guest": {"neighbours": "8 Ni at a mean 2.46 Å and 6 Al at a mean 2.87 Å", "Voronoi_volume_A3": 11.5}, "guest_off_that_site_A": 0.58, "guest_to_neighbours_A": {"Ni": [2.2, 2.2, 2.27, 2.27], "Al": [2.66, 2.78, 3.0, 3.0, 3.06, 3.3]}, "guest_Voronoi_volume_A3": 12.3, "largest_move_of_the_host_A": 0.25, "guest_Bader_charge_e": -0.69, "segregation_energy_eV": -0.3}}, {"form": "in place of Al, 3.5 Å from the plane", "such_places_per_nm2": 5.45, "r²SCAN": {"site_without_the_guest": {"neighbours": "8 Ni at a mean 2.46 Å and 6 Al at a mean 2.88 Å", "Voronoi_volume_A3": 11.5}, "guest_off_that_site_A": 0.53, "guest_to_neighbours_A": {"Ni": [2.26, 2.27, 2.27, 2.27, 2.79, 2.8], "Al": [2.71, 2.79, 2.96, 2.97, 3.14, 3.34]}, "guest_Voronoi_volume_A3": 12.4, "largest_move_of_the_host_A": 0.31, "guest_Bader_charge_e": -0.7, "segregation_energy_eV": -0.21}}], "lowest_form": {"segregation_energy_eV": {"r²SCAN": -2.09, "PBEsol": -1.83, "RPBE": -1.75}, "agreement": "The methods agree on the sign. In r²SCAN, PBEsol and RPBE the boundary binds the guest. They span 0.34 eV, or 16% of the largest."}, "cohesion": {"method": "The cell is parted at the weakest cut that was found for the clean boundary (others may be as weak) by 13 Å of vacuum, with a dipole correction, and relaxed. The change in the work of separation is the guest's energy on the faces less that in its lowest form at the boundary (Rice and Wang's measure), so a positive one strengthens it and a negative one embrittles it. This is ideal brittle parting, with no plasticity, and it matters only as far as the guest gathers there. r²SCAN relaxed 4 of the potential's forms on the faces.", "lab_check": "Too few measurements could be compared to pass or fail our changes to cohesion in conducting compounds. r²SCAN had the right sign for 0 of 2 guests that mechanical tests find to strengthen NiAl's boundaries, or for 2 of 2 with the guest left where the cut finds it. No other compound was checked.", "doubts": ["Some of these results are doubtful; see the notes after them."], "with_the_guest_in_its_lowest_form_on_or_just_under_either_face": {"form": "1.5 Å beyond the outermost plane of a face that ends in Al, with one Al site left empty 2.3 Å away", "r²SCAN": {"site_without_the_guest": {"neighbours": "4 Ni at a mean 2.40 Å and 4 Al at a mean 2.86 Å"}, "guest_off_that_site_A": 2.29, "guest_to_neighbours_A": {"Al": [2.2], "Ni": [2.4]}, "largest_move_of_the_host_A": 0.11, "guest_Bader_charge_e": -0.77, "change_in_work_function_eV": 0.21, "segregation_energy_eV": -5.35}, "change_in_work_of_separation_eV_per_guest": {"r²SCAN": -3.26, "PBEsol": -2.84, "RPBE": -3.29}, "at_this_coverage": {"r²SCAN": {"J_m2": -0.71, "percent_of_the_clean_work": -21.7}}, "agreement": "The methods agree on the sign. In r²SCAN, PBEsol and RPBE it lowers the work of this parting, which may not be the easiest. They span 0.45 eV, or 14% of the largest."}, "with_the_guest_left_where_that_cut_finds_it": {"form": "0.9 Å beyond the outermost plane of a face that ends in Al, with one Al site left empty 2.8 Å away", "r²SCAN": {"site_without_the_guest": {"neighbours": "4 Ni at a mean 2.40 Å and 4 Al at a mean 2.86 Å"}, "guest_off_that_site_A": 2.77, "guest_to_neighbours_A": {"Ni": [2.37, 2.37], "Al": [2.37]}, "largest_move_of_the_host_A": 0.09, "guest_Bader_charge_e": -0.73, "change_in_work_function_eV": 0.06, "segregation_energy_eV": -5.28}, "change_in_work_of_separation_eV_per_guest": {"r²SCAN": -3.18, "PBEsol": -2.84, "RPBE": -3.13}, "at_this_coverage": {"r²SCAN": {"J_m2": -0.69, "percent_of_the_clean_work": -21.2}}, "agreement": "The methods agree on the sign. In r²SCAN, PBEsol and RPBE it lowers the work of this parting, which may not be the easiest. They span 0.34 eV, or 11% of the largest."}, "notes_on_the_results": {"doubts": ["A form on the faces that relaxed about 0.2 eV lower isn't counted, since in it the guest and another defect lie apart.", "In r²SCAN, on the faces, the cell without the guest is magnetic, which may be an artefact."]}}, "structure": {"about": "The lowest form at the boundary, relaxed in r²SCAN, in Å, from the guest outwards. The boundary is normal to z.", "cell": [[5.728, 6.404, 0.0], [-5.728, 6.404, 0.0], [0.0, 0.0, 28.848]], "atoms": "Cl 0.00 0.00 0.00; Ni 0.00 -2.05 -0.87; Ni 0.00 0.73 -2.14; Ni -1.43 -1.39 1.12; Ni 1.43 -1.39 1.12; Ni -1.51 1.17 2.23; Ni 1.51 1.17 2.23; Al -2.93 0.40 0.23; Al 2.93 0.40 0.23; Al 0.00 -0.74 2.94; Al -1.48 2.56 -1.29; Al 1.49 2.56 -1.29; Al -1.45 -1.23 -2.69; Al 1.45 -1.23 -2.69; Al 0.00 3.05 1.43; Ni -2.83 -1.94 -0.86; Ni 2.83 -1.94 -0.86; Ni -2.86 0.70 -2.13; Ni 2.87 0.70 -2.13; Al 0.00 -3.39 1.38; Al -2.87 -0.77 2.90; Al 2.87 -0.77 2.90; Al -1.43 -3.90 -1.29; Al 1.43 -3.89 -1.29; Al -2.87 3.05 1.37; Al 2.87 3.05 1.37; Al -1.43 1.34 -3.97; Al 1.44 1.34 -3.97; Al 0.00 1.78 4.08; Ni 0.00 4.39 -0.83; Ni 0.00 -3.15 -3.27; Ni 0.00 3.23 -3.24; Ni -1.41 -2.74 3.40; Ni 1.42 -2.74 3.40; Ni 0.00 -0.58 -4.58; Ni -4.28 -1.41 1.10; Ni 4.29 -1.41 1.10; Ni -4.30 1.15 2.15; Ni 4.31 1.15 2.15; Ni -1.44 -0.10 4.79; Ni 1.45 -0.10 4.79; Al -4.29 -1.23 -2.63; Al 4.30 -1.23 -2.63; Ni -1.44 3.66 3.44; Ni 1.45 3.66 3.44; Al -2.89 1.79 4.10; Al 2.89 1.79 4.10; Ni -2.85 -3.16 -3.28; Ni 2.86 -3.16 -3.28; Ni -2.88 -0.58 -4.59; Ni 2.89 -0.58 -4.59; Al 0.00 -2.05 5.38; Al -1.43 -2.49 -5.22; Al 1.44 -2.49 -5.22; Al -4.30 1.35 -3.97; Al 4.31 1.35 -3.97; Al 0.00 -6.06 0.24; Ni 0.00 -5.72 -2.13; Al 0.00 -4.62 4.09; Ni 0.00 2.00 -5.85; Al 0.00 5.62 2.89; Al -2.85 -2.06 5.38; Ni -4.30 -0.12 4.77; Ni 4.30 -0.12 4.77; Al 2.86 -2.06 5.38; Ni -1.44 2.44 5.99; Ni 1.44 2.44 5.99; Al -1.42 3.90 -5.20; Al 1.43 3.90 -5.20; Al -1.43 0.07 -6.51; Al 1.44 0.07 -6.51; Al 0.00 0.51 6.68; Ni -2.86 2.00 -5.85; Ni 2.87 2.00 -5.85; Al 0.00 4.34 5.38; Al -2.87 0.51 6.69; Al 2.88 0.51 6.69; Ni 0.00 -4.39 -5.86; Ni -1.42 -3.97 6.01; Ni 1.42 -3.97 6.01; Ni 0.00 -1.85 -7.14; Ni 0.00 5.82 -4.57; Ni -1.43 -1.43 7.31; Ni 1.44 -1.43 7.31; Al -4.30 0.07 -6.51; Al 4.31 0.07 -6.51; Ni -2.87 -1.85 -7.13; Ni 2.87 -1.85 -7.13; Al -1.43 2.62 -7.77; Al 1.43 2.62 -7.76; Ni 0.00 4.55 -7.13; Ni 0.01 0.69 -8.45; Al 0.00 3.05 7.94; Ni -4.29 -1.44 7.31; Ni 4.30 -1.44 7.31; Al 0.00 -3.35 7.94; Al -1.43 -3.78 -7.77; Al 1.44 -3.78 -7.77; Ni -1.43 1.11 8.59; Ni 1.44 1.12 8.59; Al 0.00 -5.90 6.68; Ni -2.86 0.69 -8.45; Ni 2.87 0.69 -8.45; Al -2.86 3.05 7.94; Al 2.87 3.05 7.94; Al -1.43 -1.21 -9.07; Al 1.44 -1.21 -9.07; Al 0.01 -0.79 9.24; Ni -4.29 1.11 8.60; Ni 4.30 1.11 8.60; Al -2.86 -0.79 9.24; Al 2.87 -0.79 9.24; Al -4.29 -1.21 -9.06; Al 4.30 -1.21 -9.06; Ni 0.01 -3.15 -9.67; Ni 0.01 -5.71 -8.45; Ni 0.01 3.25 -9.67; Ni -1.43 -2.70 9.88; Ni 1.44 -2.70 9.88; Al -1.43 1.36 -10.36; Al 1.44 1.36 -10.36; Ni -2.86 -3.15 -9.67; Ni 2.87 -3.15 -9.67; Al 0.01 1.77 10.47; Ni -1.43 3.70 9.87; Ni 1.44 3.70 9.87; Al 0.01 5.61 9.24; Al -2.86 1.77 10.47; Al 2.87 1.77 10.47; Ni 0.01 -0.52 -11.01; Ni -1.43 -0.12 11.18; Ni 1.44 -0.12 11.18; Al -4.29 1.36 -10.36; Al 4.30 1.36 -10.36; Ni -2.86 -0.52 -11.01; Ni 2.87 -0.52 -11.01; Al 0.01 -4.63 10.47; Al -1.43 -2.49 -11.54; Al 1.44 -2.49 -11.54; Ni -4.29 -0.12 11.18; Ni 4.30 -0.12 11.18; Al 0.01 -2.06 11.81; Al -1.43 3.91 -11.54; Al 1.44 3.91 -11.54; Al -2.86 -2.06 11.80; Al 2.87 -2.06 11.80; Ni 0.01 1.99 -12.29; Ni 0.01 5.89 -11.01; Al 0.01 4.34 11.80; Ni -1.43 2.42 12.31; Ni 1.44 2.42 12.31; Ni -2.86 1.99 -12.29; Ni 2.87 1.99 -12.29; Ni -1.43 -3.98 12.31; Ni 1.44 -3.98 12.31; Ni 0.01 -4.42 -12.29; Al -1.43 0.10 -13.04; Al 1.44 0.10 -13.04; Al 0.01 0.60 13.17; Ni 0.01 -1.85 -13.32; Al -2.86 0.60 13.17; Al 2.87 0.60 13.17; Ni -1.43 -1.31 13.58; Ni 1.44 -1.31 13.58; Al -4.29 0.10 -13.04; Al 4.30 0.10 -13.04; Ni -2.86 -1.85 -13.32; Ni 2.87 -1.85 -13.32; Ni 0.01 4.55 -13.32; Ni -4.29 -1.31 13.58; Ni 4.30 -1.31 13.58; Al 0.01 -5.80 13.17; Al -1.43 2.77 -14.18; Al 1.44 2.77 -14.18; Al -1.43 -3.63 -14.18; Al 1.44 -3.63 -14.18"}, "run_times": ["relaxations with the learned potential PET-MAD, which propose the guest's sites, 3 runs (128 to 176 atoms): 69 to 145 s each on 16 vCPUs (AMD EPYC).", "r²SCAN relaxation, 11 runs (128 to 176 atoms): 86 to 404 s each on 8 vCPUs (AMD EPYC, Intel Xeon).", "r²SCAN single point, with a search for lower electronic states, in the DFT code, 4 runs (128 to 176 atoms): 30 to 138 s each on one H200.", "r²SCAN single point, with a search for lower electronic states, in the DFT code (128 atoms): 48 s on one H100.", "PBEsol stresses of the perfect crystal, for its lattice, in the DFT code (2 atoms): 5 s on 16 vCPUs (AMD EPYC).", "PBEsol single point, with a search for lower electronic states, in the DFT code (128 atoms): 22 s on one H100.", "PBEsol single point, with a search for lower electronic states, in the DFT code, 5 runs (128 to 176 atoms): 18 to 36 s each on one H200.", "RPBE stresses of the perfect crystal, for its lattice, in the DFT code (2 atoms): 7 s on 16 vCPUs (AMD EPYC).", "RPBE single point, with a search for lower electronic states, in the DFT code, 6 runs (128 to 176 atoms): 18 to 40 s each on one H200.", "r²SCAN single point, with a search for lower electronic states, in the DFT code, 7 runs (176 atoms): 584 to 1,320 s each on 16 vCPUs (AMD EPYC).", "PBEsol single point, with a search for lower electronic states, in the DFT code (176 atoms): 304 s on 16 vCPUs (AMD EPYC).", "RPBE single point, with a search for lower electronic states, in the DFT code (176 atoms): 323 s on 16 vCPUs (AMD EPYC).", "r²SCAN relaxation (176 atoms): 12 s on one H100.", "r²SCAN relaxation, 5 runs (176 atoms): 11 to 14 s each on one H200."]}